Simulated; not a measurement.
{"formula": "YAg", "space_group": "Pm-3m", "property": "relaxed structure and ground state", "method": {"name": "r²SCAN0", "program": "dft", "in_general": "The crystal is relaxed with density functional theory in a plane-wave PAW code, using r²SCAN0, a hybrid of r²SCAN with a quarter of exact exchange, with spin. DFT starts from a learned potential's guess (PET-MAD or PET-OMat) where that lies near the starting structure, and from the starting structure too where the guess goes far. A few collinear magnetic orders are tried wherever a moment survives, and the relaxation keeps the starting symmetry unless such an order lowers it. All this is at 0 K, for perfectly ordered crystals, without zero-point energy, spin–orbit coupling, a Hubbard U or long-range dispersion forces. Here r²SCAN relaxes each crystal first and searches its magnetic orders. r²SCAN0 then relaxes it again on a coarser k-mesh, and its energy is corrected to the usual mesh by the change that r²SCAN shows between the two. In HSE06, where we tested it, that leaves an error of about 2 meV per atom in an insulator, and up to 20 in a metal. Where both functionals give a crystal no moments and a gap of over 0.15 eV, and r²SCAN shows that the coarser mesh displaces its structure, that is corrected in the same way."}, "notes": ["r²SCAN0 began from r²SCAN's result, and ran on a coarser k-mesh. Its energy is corrected to the usual mesh by the change that r²SCAN shows between the two, which in a metal leaves it uncertain by 5 to 20 meV per atom."], "values": {"volume_Å3_per_atom": 23.97, "density_g_per_cm3": 6.82, "formation_energy_eV_per_atom": -0.299, "band_gap_eV": 0.0, "magnetic_order": "none"}, "structure": {"cell": {"a": 3.633}, "sites": [["Y", "1a", 0, 0, 0], ["Ag", "1b", 0.5, 0.5, 0.5]], "relaxed_in": "r²SCAN0", "starting_structure": "a measured one from the Crystallography Open Database", "before_relaxation": {"space_group": "Pm-3m", "cell": {"a": 3.61}, "sites": [["Y", "1a", 0, 0, 0], ["Ag", "1b", 0.5, 0.5, 0.5]]}}, "measured": ["Measured at an unlisted temperature: a = 3.610 Å (IMD special report series 10, 303, 1964; COD 1509564). The relaxed volume is 1.9% larger."], "notes_on_the_results": {"notes": ["Relaxed YAg: space group Pm-3m, 2 atoms in the primitive cell, 23.97 Å³ per atom, 6.82 g/cm³", "Neighbours: Y has 8 Ag at 3.15 Å and 6 Y at 3.63 Å. Ag has 8 Y at 3.15 Å and 6 Ag at 3.63 Å.", "Formation energy: −0.299 eV per atom, from hcp Y (space group P6_3/mmc, antiferromagnetic in the lowest state that our search found in r²SCAN0, unlike the real metal) and fcc Ag (space group Fm-3m).", "Magnetism: no moments. No lower state with moments came from a search in r²SCAN.", "r²SCAN had relaxed the crystal to 23.82 Å³ per atom.", "Band gap (r²SCAN0): none, so it is a metal."]}, "run_times": {"this_calculation": ["r²SCAN single point, 10 runs: from 1 s (2 atoms, 1,024 k-points, light settings) to 12 s (4 atoms, 512 k-points, spin-polarised, light settings) on 4 vCPUs, summing to 49 s.", "r²SCAN relaxation, 2 runs (2 atoms, 4 steps): 6 s (2,048 k-points) and 7 s (4,394 k-points) on 4 vCPUs (AMD EPYC).", "r²SCAN0 relaxation (2 atoms, 11×11×11 k-mesh, 4 steps): 2.5 min on 16 vCPUs (AMD EPYC).", "Together these used 44 vCPU-minutes."]}}